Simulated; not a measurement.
{"formula": "FrPu2Cl7", "space_group": "Cmmm", "property": "effective masses", "method": {"name": "r²SCAN+rVV10 without spin–orbit coupling or phonons, as the bare bands' conductivity masses, averaged over each edge's carriers at 300 K", "program": "The DFT code and BoltzTraP2 26.3.1"}, "notes": ["A carrier's mass is the harmonic mean over directions.", "The distance to the next band is the least at one k-point, among the states within 0.1 eV of the edge.", "The masses are averaged over magnetic domains.", "The moments are held in their order, which a real crystal may have lost at 300 K. Another order, even of nearly the same energy, can halve or double a heavy mass.", "Values are capped at 50 mₑ. A heavier mass is only rough, and the interpolation's noise can make it far too light.", "In reality an actinide's 5f bands are much changed by spin–orbit coupling and by correlation, which are left out, so the figures for any edge that is made of them are only a rough guide.", "The remaining notes are on the crystal's structure and ground state.", "Nearly all the compounds of Fr from which the hull is built are copies of like elements' compounds, so a missing competing phase is likelier than usual.", "A partly filled 5f shell has several states in r²SCAN, and a calculation can end in one that is up to 0.1 eV per atom above the lowest, with another gap and another ranking of the magnetic orders.", "r²SCAN puts the filled 5f levels of plutonium too high and the empty ones too low, so the real gap may be much wider than r²SCAN's, as it was by 1.5 to 2 eV in our tests of three dioxides.", "With spin–orbit coupling a gap in r²SCAN+rVV10 is usually too narrow, so it needn't be nearer the real one than the gap without.", "r²SCAN+rVV10 can choose the wrong magnetic order, or give one to a crystal that really has none."], "caution": "Some of these results are doubtful; see the notes after them.", "values": {"electron_mass_mₑ": 10, "electron_masses_by_direction_mₑ": {"along b": 4.7, "along a": 12, "along c": "over 50"}, "electron_density_of_states_mass_mₑ": 11, "effective_density_of_conduction_states_at_300_K_per_cm3": 9.7e+20, "distance_to_the_next_conduction_band_of_its_spin_eV": 0.04, "hole_mass_mₑ": "over 50", "hole_masses_by_direction_mₑ": {"along b": 31, "along a": "over 50", "along c": "over 50"}, "hole_density_of_states_mass_mₑ": 18, "effective_density_of_valence_states_at_300_K_per_cm3": 1.9e+21, "distance_to_the_next_valence_band_of_its_spin_eV": 0.01}, "structure": {"cell": {"a": 8.637, "b": 14.04, "c": 5.42}, "sites": [["Fr", "2a", 0, 0, 0], ["Pu", "4j", 0, 0.3044, 0.5], ["Cl", "2c", 0.5, 0, 0.5], ["Cl", "4i", 0, 0.2903, 0], ["Cl", "8q", 0.1877, 0.14, 0.5]], "relaxed_in": "r²SCAN+rVV10", "starting_structure": "a guess, made by putting other elements into another crystal's structure, with its cell estimated from like compounds, by learned potentials and a fit to DFT's volumes"}, "ground_state": {"method": "r²SCAN+rVV10", "program": "dft", "energy_above_hull_meV_per_atom": 25, "magnetic_order": "antiferromagnetic"}, "notes_on_the_results": {"notes": ["Electrons: 4.72 mₑ along b, 12.4 along a and 280 along c, with a harmonic mean of 10.1. Their density-of-states mass, with all bands and valleys, is 11.4 mₑ. At the edge's own wavevector, the next band of its spin lies 0.14 eV higher. Among the states within 0.1 eV of the edge, that vertical distance falls to about 0.04 eV.", "Holes: 30.8 mₑ along b, 81 along a and 4800 along c, with a harmonic mean of 67. Their density-of-states mass, with all bands and valleys, is 18.0 mₑ. At the edge's own wavevector, the next band of its spin lies 0.06 eV lower. Among the states within 0.1 eV of the edge, that vertical distance falls to about 0.01 eV.", "The gap of these bands, 0.99 eV, is well under HSE06's, 3.49, so their edges may be other states than the real ones, or have other shapes.", "The magnetic cell is twice as large as the crystal's primitive cell. That folds the bands, so the next band can be the same one, brought from another wavevector.", "The remaining notes are on the crystal's structure and ground state.", "The ground state's moments on plutonium are the spins alone, without the orbital moments that spin–orbit coupling brings. The real moments on plutonium, and their order, may be quite different, or they may vanish."], "on_the_method": {"known_error": "We have no test on magnets or on bands as narrow as its electrons' and holes', whose masses depend strongly on the functional, and whose real carriers often hop as small polarons."}}, "run_times": {"this_property": ["r²SCAN+rVV10 single point with band energies, 4 runs (20 atoms, 96 k-points, spin-polarised): from 68 s (bands at 27 k-points) to 6.3 min (bands at 320 k-points) on 16 vCPUs, summing to 15 min.", "BoltzTraP2, band interpolation and Boltzmann transport (20 atoms, 20 bands, 150 irreducible k-points): 4 s on 4 vCPUs (AMD EPYC).", "Together these used 4.0 vCPU-hours."]}}